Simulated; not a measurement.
{"formula": "KSrUBr6", "space_group": "P-31c", "property": "Bader charges", "method": {"name": "r²SCAN+U (U = 1 eV on uranium), with Bader's analysis of the density", "program": "our DFT code", "known_error": "In our tests on over 100 crystals, our DFT code's and VASP's mean charges of an element differed by 0.01 e in the median, and by about 0.3 e at most, in perchlorates, where our DFT code's match a calculation with all the electrons."}, "notes": ["A Bader charge is not an oxidation state: in a salt it's usually smaller, and in an alloy it also counts how the atoms share the space.", "Our own script averages the atoms' charges, and gives any maximum of the density on a bond between two like atoms of a non-metal or metalloid to those atoms.", "The values leave out spin–orbit coupling.", "The remaining notes are on the crystal's structure and ground state.", "The ground state's moments on uranium are the spins alone, without the orbital moments that spin–orbit coupling brings. The real moments on uranium, and their order, may be quite different, or they may vanish.", "In our tests on UO₂, CeO₂ and CeF₃, the gap in r²SCAN+U was about 1 to 3 eV too narrow (against the measured gaps in Chen and Kaltsoyannis, J. Phys. Chem. C 126, 11426, 2022; Lukens et al., Chemical Science, 2023; and Itoh et al., Journal of Luminescence, 2009).", "With spin–orbit coupling a gap in r²SCAN+U is usually too narrow, so it needn't be nearer the real one than the gap without.", "r²SCAN+U can choose the wrong magnetic order, or give one to a crystal that really has none."], "caution": "The crystal's structure or ground state is in some doubt; see the notes after the results.", "values": {"mean_charges_e": {"K": 0.87, "Sr": 1.6, "U": 2.03, "Br": -0.75}, "mean_basin_volumes_Å3": {"K": 23.5, "Sr": 19.8, "U": 22.9, "Br": 46.4}}, "structure": {"cell": {"a": 7.773, "c": 13.799}, "sites": [["K", "2b", 0, 0, 0], ["Sr", "2c", "1/3", "2/3", 0.25], ["U", "2d", "2/3", "1/3", 0.25], ["Br", "12i", 0.012, 0.3667, 0.6299]], "relaxed_in": "r²SCAN+U (U = 1 eV on uranium)", "starting_structure": "a calculated one from the Alexandria database"}, "ground_state": {"method": "r²SCAN+U", "program": "our DFT code", "energy_above_hull_meV_per_atom": 30, "magnetic_order": "ferromagnetic", "kind_of_order_is_decided_in_this_method": false}, "notes_on_the_results": {"notes": ["The basins leave out 5% of the cell, where the density is under 0.001 electrons per bohr³.", "The remaining notes are on the crystal's structure and ground state.", "The magnetic order is undecided, since the lowest states are too close to rank with confidence. The spins lie 7.8 Å or more apart and hardly couple, so they would be paramagnetic at all but the lowest temperatures."]}, "run_times": {"this_property": ["Our DFT code, r²SCAN+U single point with Bader charges (18 atoms, 75 k-points, spin-polarised): 53 s on 16 vCPUs (Intel Xeon)."]}}